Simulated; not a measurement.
{"reaction": "Cd(NH2)2 → Cd(NH2) + NH2", "what": "Loss of NH2 from diamidocadmium as a radical, in the gas", "ligands": {"NH2": "amido"}, "about": "Each species is calculated as one uncharged molecule in vacuum, in its lowest form found, whatever its form in a real solid, liquid or vapour. Molecules are chosen to fill series, and some have never been made.", "series": ["Loss of NH2 from M(NH2)2 as a radical, in the gas", "Loss of X from CdX2 as a radical, in the gas"], "method": {"program": "The DFT code, in Gaussian basis sets, with all electrons and scalar relativity (X2C).", "structures": "Shapes, conformers and spins were searched with the learned potential OrbMol-v2. The lowest few of each spin were then relaxed in PBE0-D3(BJ), which also gave the harmonic vibrations. That used x2c-TZVPPall on C and H, and the energies' basis on other atoms.", "energies": "Single points on those structures, each with a search for lower electronic states, in x2c-TZVPPall (quadruple zeta from K on) with added diffuse functions, and with no counterpoise correction. Open shells are unrestricted, and so is a singlet where that lowers it. Each species has the spin that is lowest in ωB97M-V, which is the main method. ωB97M(2) is a double hybrid.", "CCSD(T)": "On restricted Hartree–Fock orbitals, in x2c-TZVPPall, plus MP2's change on going to x2c-QZVPPall with added diffuse functions. Hf to Hg instead have cc-pwCVTZ-PP and cc-pwCVQZ-PP, with core potentials. The valence is correlated, with any shells just under it, and the rest is frozen. It isn't extrapolated to a complete basis.", "thermal_terms": "An ideal gas at 1 bar, of rigid rotors with PBE0-D3(BJ)'s unscaled harmonic vibrations. The entropy of modes under about 100 cm⁻¹ is damped by Grimme's formula. Only one conformer counts, so entropies and free energies of floppy molecules are rough. All the methods share these terms, and the spin–orbit shift.", "charges_and_bond_orders": "Intrinsic charges and spin populations come from the DFT code's own form of intrinsic atomic orbitals, and bond orders are Wiberg–Mayer indices in similar orbitals.", "spin_orbit_coupling": "Its shift is that of self-consistent two-component PBE0, in a triple-zeta basis with spin–orbit core potentials on heavy atoms. A light degenerate radical has its first-order lowering instead, and a free F, Cl or Br atom has its hydride's shift plus that lowering (an atom's from the DFT code's built-in PBE atom)."}, "check_against_measurements": "This reaction counts as unchecked, as the check had too few cases like it. On 36 measured main-group bond enthalpies (nearly all to H, halogens or alkyls, and none of them to Ga or In), ωB97M-V is off by a mean of 10 kJ/mol (3.1%), and passes the marks that were set beforehand.", "check_of_the_search": "Of 139 random reactions that were searched again, with 2.5 times the effort and other random starts, 0 of 263 species and 2 of 32 saddles came out over 4 kJ/mol lower. The largest fall in a barrier was 41 kJ/mol (13%). The reaction enthalpies moved by a mean of 0.1 kJ/mol (0.04%). That leaves out 1 whose repeat hadn't ended.", "products_less_reactants": {"enthalpy_at_298_K_kJ_per_mol": {"ωB97M-V": 295.3, "PBE0-D3(BJ)": 276.7, "r²SCAN-D4": 267.4, "ωB97M(2)": 294.2, "CCSD(T)": 289.7}, "agreement": "The 5 values agree on its sign. They span 28 kJ/mol, or 9% of ωB97M-V's.", "its_parts_kJ_per_mol": {"ωB97M-V electronic energy": 308.9, "spin–orbit shift": 0.2, "PBE0-D3(BJ) zero-point energy": -17.8, "heating to 298 K": 3.9}, "PBE0-D3(BJ)_entropy_at_298_K_J_per_mol_K": 153, "ωB97M-V_Gibbs_energy_at_1_bar_kJ_per_mol": {"298 K": 250, "500 K": 219, "700 K": 188}, "D3(BJ)_dispersion's_part_of_PBE0's_value_kJ_per_mol": 3.4}, "the_broken_bond_in_PBE0-D3(BJ)": {"ligand": "NH2", "distances_Å": {"Cd–N": 2.005}, "bond_order": 0.58, "relaxed_force_constant_N_per_m": 245, "ligand's_intrinsic_charge_e": -0.63, "ligand's_Bader_charge_e": -0.49, "electronic_energy_to_part_the_unrelaxed_fragments_kJ_per_mol": 298, "their_relaxation_afterwards_kJ_per_mol": {"the rest": -8, "the ligand": -1}}, "ceilings_on_the_rate": {"method": "A rough ceiling, as no path was searched: the equilibrium constant, times the rate at which the two products would rejoin if every collision of hard spheres 5 Å across did so, and at most kT/h. A barrier to rejoining, a change of spin or the need to line up makes the real rate lower, perhaps by powers of ten. It's the forward rate alone, in the high-pressure limit, so a small molecule at a reactor's pressure can be far slower, and a surface far faster. The rates aren't checked against measurements, and an error of 10 kJ/mol changes one 8-fold at 300 °C. The methods share their entropies, whose error can be tenfold too, and isn't in the spread.", "200 °C": {"log10_of_the_rate_per_s": {"ωB97M-V": -14.6, "PBE0-D3(BJ)": -12.5, "r²SCAN-D4": -11.5, "ωB97M(2)": -14.5, "CCSD(T)": -14.0}, "spread_across_methods_in_powers_of_ten": 3.1, "in_ωB97M-V": {"set_by": "the products' parting", "ΔH_kJ_per_mol": 294, "log10_of_the_prefactor_of_exp(−ΔH/RT)_per_s": 17.9}}, "300 °C": {"log10_of_the_rate_per_s": {"ωB97M-V": -8.9, "PBE0-D3(BJ)": -7.2, "r²SCAN-D4": -6.4, "ωB97M(2)": -8.8, "CCSD(T)": -8.4}, "spread_across_methods_in_powers_of_ten": 2.5, "in_ωB97M-V": {"set_by": "the products' parting", "ΔH_kJ_per_mol": 293, "log10_of_the_prefactor_of_exp(−ΔH/RT)_per_s": 17.8}}, "400 °C": {"log10_of_the_rate_per_s": {"ωB97M-V": -5.0, "PBE0-D3(BJ)": -3.6, "r²SCAN-D4": -2.8, "ωB97M(2)": -4.9, "CCSD(T)": -4.6}, "spread_across_methods_in_powers_of_ten": 2.2, "in_ωB97M-V": {"set_by": "the products' parting", "ΔH_kJ_per_mol": 292, "log10_of_the_prefactor_of_exp(−ΔH/RT)_per_s": 17.7}}}, "species": [{"species": "Cd(NH2)2", "name": "diamidocadmium", "formula": "H4CdN2", "spin": "singlet", "starts_relaxed": {"by the learned potential": 32, "by DFT, until clearly higher": 3}, "in_PBE0-D3(BJ)": {"bonds_to_the_centre": [{"ligand": "NH2", "count": 2, "distances_Å": {"Cd–N": 2.005}, "bond_order": 0.58, "relaxed_force_constant_N_per_m": 245, "ligand's_intrinsic_charge_e": -0.63}], "angles_degrees": {"N–Cd–N": [173]}, "centre's_charge_e": {"intrinsic": 1.26, "Bader": 0.98}, "dipole_moment_D": 1.48, "highest_filled_level_eV": -6.75, "orbital_gap_eV": 5.84, "zero_point_energy_kJ_per_mol": 129.8, "entropy_at_298_K_J_per_mol_K": 310, "strongest_harmonic_infrared_bands_[cm⁻¹,km/mol]": [[495, 32], [538, 142], [586, 39], [630, 58], [786, 31]], "atoms_Å": "Cd 0.000 0.000 0.000; N 1.826 -0.807 0.189; H 2.486 -0.204 0.664; H 1.828 -1.685 0.693; N -1.865 0.648 -0.350; H -1.956 1.162 -1.218; H -2.225 1.252 0.378"}}, {"species": "Cd(NH2)", "name": "amidocadmium", "formula": "H2CdN", "spin": "doublet", "⟨S²⟩_in_ωB97M-V": 0.761, "starts_relaxed": {"by the learned potential": 16, "by DFT, until clearly higher": 3}, "in_PBE0-D3(BJ)": {"bonds_to_the_centre": [{"ligand": "NH2", "count": 1, "distances_Å": {"Cd–N": 2.129}, "bond_order": 0.62, "relaxed_force_constant_N_per_m": 123, "ligand's_intrinsic_charge_e": -0.6}], "centre's_charge_e": {"intrinsic": 0.6, "Bader": 0.42}, "centre's_intrinsic_spin_population": 0.6, "dipole_moment_D": 1.34, "highest_filled_level_eV": -5.59, "orbital_gap_eV": 2.8, "zero_point_energy_kJ_per_mol": 61.7, "entropy_at_298_K_J_per_mol_K": 268, "strongest_harmonic_infrared_bands_[cm⁻¹,km/mol]": [[402, 15], [659, 48], [1529, 19], [3456, 12], [3552, 2]], "atoms_Å": "Cd 0.000 0.000 0.000; N 0.366 -0.947 1.872; H -0.028 -0.343 2.592; H -0.215 -1.784 1.899"}}, {"species": "NH2", "name": "aminyl radical", "formula": "H2N", "smiles": "[NH2]", "spin": "doublet", "⟨S²⟩_in_ωB97M-V": 0.753}], "run_times": ["search over shapes, conformers and spins, with the learned potential OrbMol-v2, 3 runs (3 to 7 atoms): 13 to 49 s each on 4 vCPUs (AMD EPYC).", "PBE0-D3(BJ) relaxations and vibrations, in the DFT code, 3 runs (3 to 7 atoms): 11 to 199 s each on 4 vCPUs (AMD EPYC).", "single points in four functionals, with PBE0's charges and bond orders, in the DFT code, 3 runs (3 to 7 atoms): 13 to 59 s each on 4 vCPUs (AMD EPYC).", "PBE0 single points without and with spin–orbit coupling, in the DFT code, 3 runs (3 to 7 atoms): 6 to 11 s each on 4 vCPUs (AMD EPYC).", "CCSD(T) in a triple-zeta basis, and MP2 in a quadruple-zeta one, in the DFT code (7 atoms): 22 s on 8 vCPUs (AMD EPYC).", "CCSD(T) in a triple-zeta basis, and MP2 in a quadruple-zeta one, in the DFT code, 2 runs (3 to 4 atoms): 6 to 29 s each on 4 vCPUs (AMD EPYC).", "PBE0-D3(BJ) single points of the two unrelaxed fragments, in the DFT code (4 atoms): 6 s on 4 vCPUs (AMD EPYC)."]}